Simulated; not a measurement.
{"formula": "Pd5Zn", "space_group": "Cmmm", "property": "plasma frequency and Fermi velocity", "method": {"name": "r²SCAN", "program": "The DFT code and BoltzTraP2 26.3.1", "known_error": "In our tests on 28 metals, its plasma frequencies missed the measured ones by 13% in the median and were mostly too high, most of all in the magnets Fe and FeSn, at 1.7 and 2.6 times the measured."}, "notes": ["BoltzTraP2 interpolated the bands from 14784 irreducible k-points. The sums over the Fermi surface are at 300 K, without spin–orbit coupling. The plasma frequency is Drude's, unscreened. All electrons are taken to have one mean free path λ, which isn't calculated. Correlations that make electrons heavier are left out.", "These are the figures of the magnetic order that is given, and can change much with that order."], "caution": "The crystal's structure or ground state is in some doubt; see the notes after the results.", "structure": {"cell": {"a": 3.833, "b": 11.672, "c": 3.923}, "sites": [["Pd", "2a", 0, 0, 0], ["Pd", "4i", 0, 0.3353, 0], ["Pd", "4j", 0, 0.1634, 0.5], ["Zn", "2c", 0.5, 0, 0.5]], "relaxed_in": "r²SCAN", "starting_structure": "a calculated one from the Open Quantum Materials Database"}, "values": {"plasma_frequency_eV": 5.15, "rms_fermi_velocity_1e5_m_per_s": 3.82, "resistivity_times_mean_free_path_1e-16_ohm_m2": 9.35, "lowest_plasma_frequency_eV": 4.47, "highest_plasma_frequency_eV": 5.91, "resistivity_times_mean_free_path_along_best_axis_1e-16_ohm_m2": 7.25, "resistivity_times_mean_free_path_along_worst_axis_1e-16_ohm_m2": 12.4, "spin_polarisation_of_current_percent": 10}, "ground_state": {"method": "r²SCAN", "program": "dft", "energy_above_hull_meV_per_atom": 4, "magnetic_order": "ferromagnetic", "kind_of_order_is_decided_in_this_method": false}, "notes_on_the_results": {"notes": ["The plasma frequency is 5.91 eV along a, 4.97 along c and 4.47 along b, with a root mean square of 5.15.", "The resistivity times λ is 7.25 × 10⁻¹⁶ Ω m² along a, 9.80 along c and 12.4 along b, with a harmonic mean of 9.35.", "The mean plasma frequency is 3.82 eV for the majority spin and 3.46 eV for the minority spin, which add in squares. In these sums the two spins have 0.42 and 0.60 states per eV and atom, with root-mean-square velocities of 4.41 and 3.34 × 10⁵ m/s. With one relaxation time, the current's spin polarisation is 10%, in favour of the majority spin.", "The remaining notes are on the crystal's structure and ground state.", "Learned potentials relaxed some other structures of this formula and put them higher, and DFT didn't calculate them, so one may still be lower.", "The magnetic order is undecided, since the lowest states are too close to rank with confidence. DFT often gives a metal weak moments that the real one lacks, so this one's may not be real."]}, "run_times": {"this_property": ["r²SCAN single point with band energies, 44 runs (6 atoms, 972 k-points, spin-polarised): from 13 s (bands at 320 k-points) to 31 s (bands at 375 k-points) on 16 vCPUs (AMD EPYC), summing to 14 min.", "BoltzTraP2, band interpolation and Boltzmann transport, 4 runs (6 atoms, 12 bands): from 23 s (149 irreducible k-points) to 63 s (2,508 irreducible k-points) on 4 vCPUs (Intel Xeon), summing to 2.4 min.", "BoltzTraP2, band interpolation and Boltzmann transport, 2 runs (6 atoms, 12 bands): 3.5 min (7,089 irreducible k-points) and 12 min (14,784 irreducible k-points) on 32 vCPUs (AMD EPYC).", "Together these used 12 vCPU-hours."]}}